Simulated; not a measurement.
{"formula": "RbHgF3", "space_group": "Pm-3m", "property": "infrared spectrum", "method": {"name": "r²SCAN, from the harmonic vibrations at Γ and the Born charges", "program": "dft", "known_error": "In our tests of r²SCAN on 200 measured infrared and Raman lines of 41 crystals, half of the frequencies were within 1.6% and nine in ten within 7%, soft ones worst, but no intensity was compared with a measurement."}, "notes": ["By symmetry, the optical modes are 3T1u, seen in infrared spectra alone; and T2u, seen in neither.", "The lines are at their harmonic, transverse frequencies. Stability away from Γ wasn't calculated. Intensities are areas, averaged over directions and for a mole of the formula as it's written. A relative one has the largest as 100, and is null where symmetry forbids the line. Only the main shares of the kinetic energy are given.", "The values leave out spin–orbit coupling.", "The remaining notes are on the crystal's structure and ground state.", "A real form can lie above another if it is made at high pressure or temperature. DFT can also misrank two forms, as r²SCAN puts rutile above anatase, and hcp Co above bcc.", "The gap of a halide in r²SCAN is typically 25 to 35% too narrow, by our tests.", "With spin–orbit coupling a gap in r²SCAN is usually too narrow, so it needn't be nearer the real one than the gap without."], "caution": "Some of these results are doubtful; see the notes after them.", "values": {"infrared_active_lines": 3, "strongest_line_cm-1": 387, "its_intensity_km_per_mol": 665, "total_intensity_km_per_mol": 1062, "highest_polar_longitudinal_frequency_cm-1": 447, "lines": [{"frequency_cm-1": 25, "symmetry": "T2u", "relative_intensity": null, "raman_active": false, "kinetic_energy": "F 100%"}, {"frequency_cm-1": 34, "symmetry": "T1u", "relative_intensity": 36, "raman_active": false, "kinetic_energy": "Rb 60%, F 36%"}, {"frequency_cm-1": 84, "symmetry": "T1u", "relative_intensity": 24, "raman_active": false, "kinetic_energy": "F 53%, Hg 31%, Rb 15%"}, {"frequency_cm-1": 387, "symmetry": "T1u", "relative_intensity": 100, "raman_active": false, "kinetic_energy": "F 94%"}]}, "structure": {"cell": {"a": 4.539}, "sites": [["Rb", "1a", 0, 0, 0], ["Hg", "1b", 0.5, 0.5, 0.5], ["F", "3c", 0, 0.5, 0.5]], "relaxed_in": "r²SCAN", "starting_structure": "a measured one from the Crystallography Open Database"}, "ground_state": {"method": "r²SCAN", "program": "dft", "energy_above_hull_meV_per_atom": 11, "magnetic_order": "none"}, "notes_on_the_results": {"notes": ["The Born charges, as means over directions and each element's atoms, are 1.22 for Rb, 2.62 for Hg and −1.28 for F. A line's dipole needn't follow from the mean Born charges, since their principal values run from −2.10 to −0.87 for F. A flat surface's strongest phonon polariton, at which the permittivity is −1, lies at 431 cm⁻¹.", "The polar mode at 34 cm⁻¹ is so soft that a small error in the forces would move it far.", "The lowest vibration at Γ, at 25 cm⁻¹, is too near zero to tell whether the crystal would distort.", "The remaining notes are on the crystal's structure and ground state.", "The crystal lies 11 meV per atom above another structure of this formula, one built by analogy with a form of KCdF₃, in space group Pnma."]}, "run_times": {"this_property": ["r²SCAN DFPT Γ-point phonons, permittivity and Born charges with their ground state (5 atoms, 5×5×5 k-mesh, further k-points of its own for the field's response): 20 s on 4 vCPUs (AMD EPYC)."]}}